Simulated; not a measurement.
{"material": "amorphous Si₉₅Sr₅ oxynitride with 93% N", "family": "silicate glasses and oxynitrides", "design": {"base": "Si", "second": "Sr", "second_percent": 5, "third": null, "third_percent": 0, "fourth": null, "fourth_percent": 0, "nitrogen": 93}, "nominal_atomic_percent": {"N": 53.1, "O": 4.0, "Si": 40.75, "Sr": 2.14}, "method": "One cell of this glass, which learned potentials quenched from the melt and DFT then relaxed. One cell's values scatter about the glass's. Springs kept the hot anions from pairing. So fast a quench leaves more disorder than a real glass has, and the composition may really crystallise or unmix. VASP then calculated the cells in r²SCAN+rVV10 at one k-point, without spin. A learned potential proposes how the ions follow a strain or a field, and directions in which it slides are pinned. That can leave one cell's modulus a fifth too high. The moduli are Voigt's averages, an upper bound. Neighbours are counted within 1.32 times the cation's usual distance to its three nearest anions, and their means are over the cations. The mean bond length averages each kind of bond's median. The formation energy is from the elements' crystals and molecules, with no correction. The electrons' responses are plain r²SCAN's. The spectrum is of independent electrons on a finer mesh, with the empty bands raised by HSE06's shift. Tauc's line is fitted where α is 30,000 to 200,000 per cm, and no gap is given where it ends well below the cells' lowest transitions. The index is at 633 nm, from ε∞ in a finite field, with that spectrum's dispersion.", "check_against_measurements": {"summary": "Against measurements on dense films and bulk glasses of oxides and oxynitrides, this method's mean error, and its root-mean-square error in a change, were: density 1% low and 5% (45 cases); Young's modulus 18% low and 21% (29 cases); index 1% high and 3% (34 cases); dielectric constant κ 3% low and 37% (76 cases); Tauc gap 13% low and 23% (31 cases, and 1 with no value). Over amorphous materials of all sorts, they were 1% high and 2% for 50 bond lengths, and 1% high and 13% for 53 coordination numbers. No formation energy or thermal conductivity was compared.", "properties": {"density": {"bar": "met", "least_change_taken_as_resolved": "12%"}, "Young's modulus": {"bar": "missed, with an error in a change of 21% (23% among films), against a bar of 11% and 64% for predicting no change", "least_change_taken_as_resolved": "26%"}, "refractive index": {"bar": "missed, with an error in a change of 4.1% among films, against a bar of 3.5% and 19% for predicting no change", "least_change_taken_as_resolved": "7%"}, "dielectric constant κ": {"bar": "missed, with an error in a change of 37% (45% among films), against a bar of 15% and 90% for predicting no change", "least_change_taken_as_resolved": "45%"}, "Tauc gap": {"bar": "missed, with an error in a change of 23%, against a bar of 9% and 39% for predicting no change", "least_change_taken_as_resolved": "26%"}, "mean bond length": {"bar": "missed, with an error in a change of 2.7% among films, against a bar of 2% and 22% for predicting no change", "least_change_taken_as_resolved": "4%"}, "mean coordination number": {"bar": "missed, with an error in a change of 13% (15% among films), against a bar of 10% and 69% for predicting no change", "least_change_taken_as_resolved": "17%"}}}, "atoms_in_the_cell": {"N": 52, "O": 4, "Si": 40, "Sr": 2}, "density_g_per_cm3": 3.065, "youngs_modulus_gpa": 224.28, "mean_coordination": 4.095, "mean_bond_length_angstrom": 1.803, "formation_energy_ev_per_atom": -1.207, "bulk_modulus_gpa": 154.767, "shear_modulus_gpa": 89.108, "failures": [], "structure_from_the_learned_potential": {"cubic_cell_side_angstrom": 10.424, "positions_angstrom": {"N": [[5.729, 7.554, 6.362], [0.189, 10.187, 6.839], [7.842, 5.206, 0.09], [4.755, 10.058, 0.609], [3.965, 3.889, 3.504], [0.089, 4.749, 0.857], [6.645, 6.149, 2.518], [3.017, 8.504, 6.341], [3.49, 0.079, 3.187], [10.212, 7.593, 6.283], [4.573, 7.421, 1.09], [9.18, 3.925, 8.691], [0.498, 8.067, 9.82], [7.983, 6.127, 5.068], [10.382, 4.749, 6.28], [2.655, 6.008, 2.292], [5.221, 9.788, 5.29], [1.444, 4.113, 8.851], [3.301, 8.362, 9.121], [1.772, 6.565, 7.723], [9.752, 6.593, 3.002], [5.049, 4.89, 0.356], [10.053, 9.331, 1.814], [8.477, 1.354, 3.116], [4.221, 4.867, 8.108], [2.58, 3.779, 1.032], [4.306, 7.523, 3.842], [7.882, 6.085, 7.511], [5.206, 10.092, 7.887], [8.809, 4.268, 2.958], [10.278, 0.284, 9.853], [5.518, 1.889, 4.284], [1.116, 4.213, 3.61], [2.82, 0.506, 7.941], [6.642, 3.69, 8.666], [7.94, 9.308, 6.794], [2.512, 6.042, 10.111], [6.514, 8.908, 2.537], [7.561, 10.353, 0.302], [4.803, 2.386, 6.765], [9.402, 9.264, 4.255], [8.471, 1.29, 8.565], [6.541, 3.394, 2.109], [0.499, 2.095, 7.325], [8.767, 2.533, 0.688], [1.571, 8.553, 3.595], [4.328, 2.414, 9.432], [7.689, 2.568, 6.241], [2.525, 0.738, 5.269], [5.718, 4.59, 5.787], [1.938, 6.425, 4.955], [2.582, 4.216, 6.346]], "O": [[2.377, 9.305, 0.987], [0.636, 0.733, 3.422], [2.441, 1.202, 0.636], [4.448, 1.932, 1.684]], "Si": [[8.12, 2.745, 2.299], [6.135, 2.791, 5.67], [8.698, 1.019, 10.27], [7.753, 4.989, 8.784], [6.289, 9.333, 6.629], [1.444, 4.849, 5.239], [5.069, 3.974, 9.275], [2.547, 5.082, 7.939], [4.377, 1.296, 8.035], [3.48, 0.301, 1.546], [2.654, 7.157, 3.569], [10.304, 8.226, 3.179], [10.327, 5.003, 2.58], [10.065, 0.777, 8.162], [3.436, 2.451, 0.447], [1.648, 0.812, 6.729], [9.526, 0.083, 3.034], [4.489, 8.228, 5.374], [3.842, 8.685, 0.251], [6.515, 4.933, 1.277], [6.61, 6.078, 6.148], [0.22, 3.733, 7.747], [7.779, 2.642, 7.888], [3.725, 5.965, 0.872], [5.553, 7.569, 2.569], [1.599, 7.444, 6.288], [9.167, 4.047, 0.079], [6.356, 9.853, 1.241], [2.637, 4.332, 2.712], [1.547, 4.673, 0.016], [8.135, 5.883, 3.396], [0.61, 9.409, 0.386], [4.278, 4.05, 6.572], [1.869, 7.369, 9.218], [1.943, 10.264, 3.882], [3.586, 9.369, 7.786], [9.414, 9.147, 5.99], [5.116, 2.877, 2.938], [4.31, 0.651, 4.633], [9.241, 6.151, 6.276]], "Sr": [[9.798, 2.462, 4.897], [8.467, 8.384, 9.191]]}}, "structure_relaxed_by_dft": {"cubic_cell_side_angstrom": 10.425, "positions_angstrom": {"N": [[5.737, 7.556, 6.354], [0.181, 10.184, 6.834], [7.847, 5.21, 0.085], [4.759, 10.057, 0.616], [3.972, 3.894, 3.496], [0.096, 4.757, 0.862], [6.654, 6.161, 2.508], [3.016, 8.503, 6.34], [3.478, 0.085, 3.193], [10.211, 7.584, 6.273], [4.584, 7.428, 1.089], [9.186, 3.933, 8.691], [0.5, 8.063, 9.82], [7.982, 6.122, 5.066], [10.386, 4.747, 6.285], [2.652, 6.013, 2.286], [5.22, 9.795, 5.301], [1.439, 4.113, 8.854], [3.305, 8.357, 9.12], [1.768, 6.568, 7.724], [9.758, 6.591, 3.009], [5.057, 4.905, 0.342], [10.054, 9.327, 1.813], [8.477, 1.358, 3.112], [4.223, 4.866, 8.103], [2.588, 3.781, 1.03], [4.305, 7.525, 3.84], [7.878, 6.076, 7.504], [5.212, 10.091, 7.896], [8.808, 4.272, 2.952], [10.267, 0.275, 9.846], [5.52, 1.886, 4.277], [1.121, 4.211, 3.612], [2.825, 0.507, 7.942], [6.641, 3.693, 8.661], [7.949, 9.31, 6.811], [2.521, 6.039, 10.102], [6.511, 8.924, 2.559], [7.562, 10.367, 0.318], [4.812, 2.378, 6.767], [9.396, 9.258, 4.255], [8.463, 1.305, 8.567], [6.541, 3.401, 2.104], [0.492, 2.091, 7.327], [8.774, 2.538, 0.686], [1.571, 8.555, 3.606], [4.316, 2.419, 9.429], [7.701, 2.577, 6.228], [2.514, 0.75, 5.272], [5.718, 4.579, 5.785], [1.946, 6.419, 4.957], [2.579, 4.211, 6.354]], "O": [[2.372, 9.302, 0.979], [0.625, 0.737, 3.428], [2.431, 1.195, 0.648], [4.442, 1.93, 1.683]], "Si": [[8.118, 2.746, 2.292], [6.139, 2.784, 5.662], [8.695, 1.028, 10.269], [7.757, 4.985, 8.785], [6.293, 9.332, 6.632], [1.45, 4.843, 5.239], [5.07, 3.975, 9.272], [2.548, 5.088, 7.953], [4.385, 1.291, 8.041], [3.49, 0.303, 1.551], [2.65, 7.156, 3.571], [10.307, 8.226, 3.183], [10.333, 5.0, 2.585], [10.046, 0.774, 8.153], [3.424, 2.447, 0.442], [1.647, 0.812, 6.739], [9.513, 0.076, 3.033], [4.489, 8.23, 5.372], [3.843, 8.69, 0.249], [6.52, 4.94, 1.269], [6.607, 6.069, 6.145], [0.225, 3.73, 7.743], [7.775, 2.649, 7.876], [3.735, 5.973, 0.869], [5.556, 7.575, 2.575], [1.596, 7.439, 6.286], [9.177, 4.052, 0.083], [6.358, 9.868, 1.26], [2.639, 4.334, 2.71], [1.551, 4.673, 0.017], [8.137, 5.888, 3.394], [0.605, 9.409, 0.383], [4.274, 4.044, 6.571], [1.872, 7.367, 9.218], [1.933, 10.27, 3.891], [3.59, 9.366, 7.788], [9.413, 9.133, 5.991], [5.123, 2.878, 2.934], [4.31, 0.655, 4.636], [9.241, 6.146, 6.276]], "Sr": [[9.811, 2.457, 4.89], [8.468, 8.364, 9.22]]}}, "run_times": ["melt and quench on the learned potential PET-MAD-S 1.6 (with VASP's single points, to correct its pressure), 6 runs (98 atoms): 2,692 to 8,216 s each on 4 vCPUs (AMD EPYC, Intel Xeon).", "r²SCAN+rVV10 relaxation in VASP, 6 runs (98 atoms): 222 to 566 s each on 16 vCPUs (AMD EPYC, Intel Xeon).", "r²SCAN response to a field in VASP, 4 runs (98 atoms): 656 to 1,564 s each on 16 vCPUs (AMD EPYC).", "r²SCAN+rVV10 force constants in VASP, 4 runs (98 atoms): 311 to 652 s each on 16 vCPUs (AMD EPYC).", "r²SCAN+rVV10 elastic constants in VASP, 6 runs (98 atoms): 476 to 737 s each on 16 vCPUs (AMD EPYC, Intel Xeon).", "HSE06 levels in VASP, 4 runs (98 atoms): 78 to 197 s each on 16 vCPUs (AMD EPYC, Intel Xeon).", "r²SCAN optical spectrum in VASP, 4 runs (98 atoms): 295 to 395 s each on 16 vCPUs (AMD EPYC, Intel Xeon)."]}